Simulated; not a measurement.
{"formula": "Sr4CaYCu4Ga2O14", "space_group": "C2", "property": "magnetic moments under pressure", "method": {"name": "r²SCAN, from cells of slightly less and more volume with the shape and atoms relaxed, at 0 K", "program": "dft", "known_error": "In our tests of r²SCAN on three strongly magnetic metals, the net moment's fall with pressure was within 12% of the measured one in two of them, but three times too small in YFe₂, and in 29 crystals whose d ln m/d ln V was 1 or more, another meta-GGA found no magnetic order in half, and typically differed by a factor of two in the rest."}, "notes": ["The remaining notes are on the crystal's structure and ground state.", "Without a U, r²SCAN can turn an insulating oxide or halide with moments into a metal.", "r²SCAN can give a metal moments that are too large, or that the real one lacks, and can choose the wrong order."], "structure": {"cell": {"a": 23.675, "b": 5.33, "c": 5.417, "beta": 103.24}, "sites": [["Sr", "4c", 0.1496, 0, 0.1378], ["Sr", "4c", 0.1514, 0.4999, 0.6653], ["Ca", "2a", 0, 0.0015, 0], ["Y", "2b", 0, 0.5015, 0.5], ["Cu", "4c", 0.0729, 0.0019, 0.5731], ["Cu", "4c", 0.0728, 0.502, 0.0739], ["Ga", "4c", 0.2499, 0.4565, 0.3202], ["O", "4c", 0.0635, 0.2546, 0.8113], ["O", "4c", 0.0635, 0.7465, 0.8082], ["O", "4c", 0.0661, 0.2569, 0.322], ["O", "4c", 0.0661, 0.7481, 0.3209], ["O", "4c", 0.1762, 0.0194, 0.7164], ["O", "4c", 0.1758, 0.5221, 0.1399], ["O", "4c", 0.2492, 0.1037, 0.3621]], "relaxed_in": "r²SCAN", "starting_structure": "a calculated one from the Materials Project"}, "values": {"log_moment_slope_with_log_volume": 1.27, "hydrostatic_bulk_modulus_GPa": 125}, "ground_state": {"method": "r²SCAN", "program": "dft", "energy_above_hull_meV_per_atom": 5, "magnetic_order": "antiferromagnetic"}, "notes_on_the_results": {"notes": ["With 2% less and more volume (steps of 0.02 in ln V), and the shape and atoms relaxed, in the same magnetic order, the pressure changes by +2.62 and −2.37 GPa, which is a bulk modulus of 125 GPa. Each 1% of volume changes a by 0.43%, b by 0.27% and c by 0.30%, and the angles too.", "The integral of the spin density's size, which is 0.06 μB per atom, changes by −2.64% when squeezed and by +2.45% when stretched, so d ln m/d ln V is 1.27."]}, "run_times": {"this_property": ["r²SCAN relaxation in a fixed cell, 7 runs (26 atoms, 320 k-points, spin-polarised): from 3.8 min (6 steps) to 8.6 min (5 steps) on 16 vCPUs, summing to 41 min."]}}